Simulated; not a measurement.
{"material": "amorphous SiO₂/largely crystalline HfO₂ with an oxide layer of 75% Sr and 25% Sn", "family": "dipole layers between amorphous silica and largely crystalline hafnia", "design": {"dopant": "Sr", "codopant": "Sn", "share": 25}, "added_cations_1e14_per_cm2": {"Sn": 1.81, "Sr": 5.44}, "method": "Learned potentials made this structure. NEP89 quenched the two films, and PET-MAD relaxed them, and then, with every mass set to 25 u, melted the middle of the stack at 5000 K, held it at 3200 K for 4.5 ps, cooled it to 1400 K in 9 ps and then to 100 K, and relaxed it. r²SCAN at 500 eV (PAW, Γ point, dipole correction) then relaxed it for up to 12 steps, towards 0.12 eV/Å. Atoms tagged 0 stayed where the potentials put them, and those tagged 2 moved as one body. The undoped stacks' and crystalline oxides' values were calculated beforehand in the DFT code, with the same PAW files. A threshold shift is the vacuum step of a blank, which is the same stack with a layer of HfO₂, less this stack's.", "check_against_measurements": "This method missed its check: for six elements, differences between mean shifts were 0.32 V off, where 0.25 was allowed and predicting no change gives 0.44. That supports a large change's direction, and not its size. The other quantities are unchecked. No measured shift was compared for Sn. Measured with Sr alone, in other stacks: the most negative of five caps of unknown dose (Kirsch et al., Applied Physics Letters, 2008), whose shifts were 0.25 to 0.6 V in size (Sivasubramani et al., VLSI Symposium 2007).", "limits": "There is no silicon channel, gate metal or fixed charge, and the layer was put at the interface by hand. The potentials have no explicit long-range electrostatics. PET-MAD's energies favour large dipoles more than r²SCAN's do, so it probably exaggerates differences between layers. The slab's free faces can set its gap. The melt's height is fixed by an assumed volume for each oxide, which the added thickness mostly repeats.", "note": "This is one small glass. Its step scatters from glass to glass by 0.6 to 1.2 V, depending on the layer, so only the mean of many is a prediction. A state's shares are as the DFT code divides it among the atoms, and another division would give other shares.", "zero_of_the_shifts": "The blank only adds HfO₂ to HfO₂, which should shift nothing, yet its vacuum step lies 0.26 ± 0.05 V from that of the stack with no layer, for an unknown cause. So the zero of these shifts is unsure by about that much, and those from the blank were mostly more negative than the measured ones.", "threshold_shift_of_all_cells_V": {"mean": -0.89, "standard_error": 0.088, "cells": 121, "mean_from_the_stack_with_no_layer": -0.623}, "r2SCAN": {"vacuum_step_hafnia_less_silica_eV": 0.438, "slab_gap_eV": 3.334, "highest_filled_state_shares": {"O": 0.95, "Si": 0.0, "Hf": 0.04, "Sr": 0.0, "Sn": 0.0}, "lowest_empty_state_shares": {"O": 0.63, "Si": 0.12, "Hf": 0.01, "Sr": 0.05, "Sn": 0.18}, "threshold_shift_V": -1.899, "largest_force_left_eV_per_angstrom": 0.315, "dopants": {"Sn": {"effective_coordination_number": 4.41, "oxygen_bond_angstrom": 1.992, "share_of_its_oxygens_on_Si": 0.67, "share_of_its_oxygens_on_Hf": 0.22}, "Sr": {"effective_coordination_number": 5.52, "oxygen_bond_angstrom": 2.536, "share_of_its_oxygens_on_Si": 0.46, "share_of_its_oxygens_on_Hf": 0.5}}, "Si_O_Si_bridges": 43, "oxygens_on_one_Si": 10, "O_O_bonds": 0}, "structure_from_the_learned_potentials": {"cell_angstrom": [10.5, 10.5, 29.0], "elements": "O Si O O O O O O O O O O O Si Si Si O O Si Si O O O O Si Si O Si Si O Si O Si O O O O Si O Si Si O O O Si O O O O O Si O O O O O O O Si O Si O Si O O Si Si Si Si O O O Hf O O Hf Hf O O O O O O O O O O O O Hf O O O Hf O Hf O O O O O O Hf O Hf O O Hf Hf Hf O O Hf O O O Hf Hf O O O O Hf O Hf Hf O Hf O Hf O Hf O O Hf Hf O O O Hf O O O Hf O O O O Sr O O Sr Sr O O Sn Sr O Sn Sr Sr O", "tags": "011001110001000011001101111100011001001110000010100101100001111000110011111211222221112122211112112122211122112122221122112121221122211222111212111111111111111111", "positions_angstrom": [[9.02, 7.674, 5.999], [10.111, 9.157, 13.513], [3.002, 6.246, 10.776], [6.569, 7.898, 8.609], [5.704, 0.952, 7.651], [10.487, 7.98, 12.415], [8.913, 5.965, 11.806], [2.561, 1.931, 9.266], [7.184, 9.766, 6.062], [5.627, 4.313, 5.433], [6.888, 3.154, 7.318], [0.681, 2.242, 10.938], [9.786, 10.264, 5.959], [10.114, 6.482, 6.338], [3.222, 9.884, 6.28], [6.782, 3.162, 5.69], [0.604, 8.971, 14.763], [4.755, 7.018, 12.721], [4.653, 4.762, 6.699], [9.652, 3.538, 5.974], [5.615, 6.191, 10.292], [0.504, 6.686, 10.273], [3.261, 10.345, 7.832], [5.74, 2.72, 9.726], [3.426, 3.415, 12.823], [1.876, 6.091, 9.624], [2.061, 10.02, 10.233], [9.798, 7.171, 11.211], [9.175, 4.836, 8.596], [6.327, 1.685, 5.199], [5.993, 0.391, 6.127], [7.11, 10.128, 9.91], [3.394, 9.655, 11.269], [0.166, 2.249, 5.832], [3.303, 5.57, 6.274], [8.593, 8.956, 14.046], [5.41, 5.811, 7.665], [2.508, 6.942, 6.692], [4.594, 0.298, 11.066], [6.15, 2.8, 11.325], [7.727, 8.773, 9.286], [2.224, 7.022, 8.284], [3.272, 8.268, 6.199], [9.987, 6.098, 7.93], [8.67, 9.215, 6.49], [1.891, 0.118, 5.658], [8.776, 8.169, 10.381], [4.352, 3.371, 7.536], [6.89, 1.371, 11.673], [10.084, 5.055, 5.527], [0.534, 0.724, 6.362], [9.505, 4.18, 10.044], [1.067, 7.062, 5.98], [2.469, 2.143, 13.299], [4.981, 3.003, 12.408], [8.748, 9.251, 8.111], [8.274, 3.358, 5.118], [9.363, 3.619, 7.557], [5.638, 2.512, 8.124], [2.814, 3.709, 11.343], [6.178, 10.456, 11.268], [3.405, 4.61, 13.862], [8.838, 4.357, 11.545], [4.597, 10.316, 5.559], [0.81, 0.624, 7.991], [6.348, 6.304, 8.865], [1.894, 3.098, 10.197], [4.45, 6.955, 11.16], [2.168, 0.381, 8.881], [7.698, 5.417, 8.86], [10.222, 0.082, 12.615], [1.632, 4.483, 9.293], [3.76, 7.851, 17.624], [7.229, 8.826, 20.188], [5.03, 1.197, 18.758], [1.946, 0.807, 23.449], [1.822, 9.941, 19.741], [8.568, 6.144, 17.927], [3.695, 7.206, 23.881], [3.695, 10.013, 23.822], [7.194, 10.015, 23.829], [7.197, 1.956, 23.88], [3.696, 4.763, 23.827], [6.259, 10.163, 14.991], [7.382, 0.869, 19.764], [3.481, 6.188, 19.476], [8.936, 4.81, 21.873], [1.995, 8.618, 18.25], [8.944, 7.531, 22.066], [8.945, 0.809, 23.452], [5.444, 10.058, 21.868], [3.952, 1.8, 16.379], [0.251, 6.009, 19.411], [5.638, 10.129, 19.827], [0.136, 8.843, 20.201], [1.946, 6.058, 23.454], [5.473, 6.542, 18.006], [5.728, 9.177, 18.022], [8.934, 10.059, 21.868], [0.14, 1.608, 14.9], [7.193, 4.766, 23.835], [5.444, 4.81, 21.872], [5.447, 0.808, 23.453], [8.942, 3.375, 18.4], [5.332, 5.15, 19.656], [3.771, 9.256, 20.17], [3.695, 1.954, 23.879], [0.196, 3.394, 22.354], [0.296, 2.234, 18.764], [1.907, 5.0, 19.777], [1.943, 4.805, 21.871], [7.129, 6.189, 19.99], [3.697, 8.644, 22.351], [1.946, 2.279, 22.062], [5.446, 7.531, 22.068], [1.943, 10.054, 21.866], [5.292, 0.259, 16.601], [8.921, 5.038, 19.621], [0.193, 10.013, 23.819], [0.196, 7.206, 23.879], [2.167, 1.13, 18.602], [0.213, 0.858, 20.194], [0.196, 8.643, 22.35], [3.817, 9.39, 16.29], [7.196, 3.399, 22.356], [9.075, 10.124, 19.604], [7.197, 7.207, 23.882], [3.696, 3.395, 22.353], [0.204, 3.609, 20.28], [7.11, 2.45, 18.554], [0.197, 1.954, 23.878], [8.944, 6.06, 23.457], [5.448, 2.281, 22.068], [7.052, 3.702, 20.208], [7.22, 7.528, 18.444], [5.446, 6.059, 23.458], [8.946, 2.283, 22.066], [0.194, 4.764, 23.825], [6.394, 7.071, 15.289], [3.599, 2.56, 18.211], [3.708, 3.618, 20.162], [1.945, 7.528, 22.064], [1.853, 3.698, 18.171], [7.195, 8.648, 22.354], [8.699, 8.897, 17.981], [9.601, 0.841, 17.986], [7.28, 3.935, 11.496], [5.401, 3.789, 18.084], [8.743, 0.358, 15.802], [3.092, 6.653, 16.285], [9.592, 3.538, 12.696], [2.597, 7.145, 13.881], [9.709, 0.426, 10.296], [2.877, 9.436, 12.74], [4.172, 8.431, 10.518], [0.423, 2.076, 13.042], [2.307, 0.282, 14.969], [6.904, 1.552, 16.807], [6.577, 8.46, 14.007], [0.076, 7.445, 17.392], [5.017, 5.179, 15.718], [6.481, 9.206, 12.192]]}, "structure_after_r2SCAN": {"cell_angstrom": [10.5, 10.5, 29.0], "elements": "O Si O O O O O O O O O O O Si Si Si O O Si Si O O O O Si Si O Si Si O Si O Si O O O O Si O Si Si O O O Si O O O O O Si O O O O O O O Si O Si O Si O O Si Si Si Si O O O Hf O O Hf Hf O O O O O O O O O O O O Hf O O O Hf O Hf O O O O O O Hf O Hf O O Hf Hf Hf O O Hf O O O Hf Hf O O O O Hf O Hf Hf O Hf O Hf O Hf O O Hf Hf O O O Hf O O O Hf O O O O Sr O O Sr Sr O O Sn Sr O Sn Sr Sr O", "tags": "011001110001000011001101111100011001001110000010100101100001111000110011111211222221112122211112112122211122112122221122112121221122211222111212111111111111111111", "positions_angstrom": [[9.02, 7.674, 5.999], [10.126, 9.286, 13.233], [3.015, 6.306, 10.828], [6.569, 7.898, 8.609], [5.704, 0.952, 7.651], [10.632, 8.108, 12.193], [9.035, 5.974, 11.85], [2.619, 1.935, 9.153], [7.184, 9.766, 6.062], [5.627, 4.313, 5.433], [6.888, 3.154, 7.318], [0.824, 2.394, 10.889], [9.786, 10.264, 5.959], [10.114, 6.482, 6.338], [3.222, 9.884, 6.28], [6.782, 3.162, 5.69], [0.536, 9.122, 14.539], [4.878, 7.118, 12.723], [4.653, 4.762, 6.699], [9.652, 3.538, 5.974], [5.607, 6.186, 10.288], [0.502, 6.59, 10.222], [3.261, 10.345, 7.832], [5.772, 2.754, 9.717], [3.51, 3.435, 12.731], [1.929, 6.104, 9.633], [2.115, 10.047, 10.227], [9.842, 7.192, 11.145], [9.175, 4.836, 8.596], [6.327, 1.685, 5.199], [5.993, 0.391, 6.127], [7.161, 10.209, 9.771], [3.446, 9.721, 11.212], [0.166, 2.249, 5.832], [3.303, 5.57, 6.274], [8.593, 8.999, 13.604], [5.41, 5.811, 7.665], [2.508, 6.942, 6.692], [4.645, 0.361, 10.945], [6.176, 2.838, 11.324], [7.745, 8.776, 9.281], [2.224, 7.022, 8.284], [3.272, 8.268, 6.199], [9.987, 6.098, 7.93], [8.67, 9.215, 6.49], [1.891, 0.118, 5.658], [8.734, 8.071, 10.339], [4.352, 3.371, 7.536], [6.985, 1.406, 11.544], [10.084, 5.055, 5.527], [0.534, 0.724, 6.362], [9.476, 4.132, 10.027], [1.067, 7.062, 5.98], [2.519, 2.205, 13.191], [5.098, 2.964, 12.501], [8.748, 9.251, 8.111], [8.274, 3.358, 5.118], [9.363, 3.619, 7.557], [5.638, 2.512, 8.124], [3.154, 3.645, 11.14], [6.217, 10.503, 11.117], [3.37, 4.755, 13.592], [8.832, 4.396, 11.536], [4.597, 10.316, 5.559], [0.81, 0.624, 7.991], [6.348, 6.304, 8.865], [2.065, 3.123, 10.11], [4.493, 7.009, 11.162], [2.168, 0.381, 8.881], [7.698, 5.417, 8.86], [10.214, 0.269, 12.446], [1.745, 4.511, 9.248], [3.769, 8.139, 17.14], [7.249, 9.08, 19.448], [4.878, 1.37, 18.044], [1.947, 1.058, 22.708], [1.79, 10.275, 19.008], [8.65, 6.482, 17.21], [3.696, 7.456, 23.139], [3.696, 10.264, 23.08], [7.194, 10.265, 23.088], [7.197, 2.207, 23.138], [3.696, 5.014, 23.085], [6.336, 10.391, 14.373], [7.282, 1.144, 19.14], [3.481, 6.476, 18.877], [8.936, 5.061, 21.132], [1.981, 9.118, 17.4], [8.945, 7.782, 21.324], [8.945, 1.06, 22.71], [5.444, 10.309, 21.126], [3.943, 2.026, 15.686], [0.285, 6.308, 18.781], [5.632, 10.381, 19.11], [0.147, 9.134, 19.445], [1.946, 6.308, 22.712], [5.425, 6.809, 17.416], [5.778, 9.454, 17.319], [8.935, 10.309, 21.126], [0.133, 1.865, 14.83], [7.194, 5.016, 23.093], [5.445, 5.06, 21.131], [5.447, 1.059, 22.711], [8.996, 3.839, 17.591], [5.376, 5.393, 18.967], [3.75, 9.436, 19.375], [3.696, 2.204, 23.138], [0.197, 3.645, 21.612], [0.255, 2.588, 17.968], [1.93, 5.262, 19.057], [1.944, 5.056, 21.129], [7.159, 6.462, 19.219], [3.698, 8.894, 21.609], [1.947, 2.53, 21.32], [5.446, 7.781, 21.326], [1.943, 10.305, 21.125], [5.275, 0.535, 15.937], [8.942, 5.386, 18.907], [0.194, 10.264, 23.077], [0.197, 7.456, 23.138], [2.072, 1.414, 17.719], [0.203, 1.13, 19.348], [0.197, 8.893, 21.608], [3.978, 9.474, 15.576], [7.196, 3.65, 21.615], [9.007, 10.409, 18.935], [7.198, 7.458, 23.14], [3.697, 3.645, 21.612], [0.22, 3.847, 19.523], [7.32, 2.68, 17.834], [0.198, 2.205, 23.137], [8.945, 6.311, 22.715], [5.448, 2.532, 21.326], [7.091, 3.953, 19.449], [7.233, 7.798, 17.604], [5.447, 6.31, 22.716], [8.946, 2.533, 21.324], [0.195, 5.015, 23.083], [6.668, 7.364, 15.213], [3.617, 2.849, 17.493], [3.7, 3.858, 19.431], [1.946, 7.779, 21.322], [1.865, 3.994, 17.427], [7.196, 8.899, 21.612], [8.717, 9.269, 17.247], [9.17, 1.39, 17.446], [7.26, 4.027, 11.46], [5.407, 4.05, 17.373], [8.638, 0.522, 15.295], [3.023, 6.85, 15.916], [9.509, 3.399, 12.57], [2.5, 7.381, 13.676], [9.368, 1.126, 10.258], [2.951, 9.546, 12.681], [4.192, 8.456, 10.482], [0.536, 2.156, 12.966], [2.085, 0.408, 15.223], [6.821, 1.86, 16.102], [6.583, 8.556, 13.74], [0.123, 7.74, 16.78], [5.082, 5.475, 15.225], [6.497, 9.15, 11.874]]}, "run_times": ["melt and quench of 2 cells with the learned potential PET-MAD, 64 runs (162 atoms): 2,131 to 4,715 s each on 4 vCPUs (AMD EPYC, Intel Xeon).", "r²SCAN relaxation, 127 runs (162 atoms): 116 to 2,075 s each on 16 vCPUs (AMD EPYC, Intel Xeon).", "HSE06 single point, 3 runs (162 atoms): 518 to 958 s each on 16 vCPUs (AMD EPYC)."]}